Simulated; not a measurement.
{"formula": "BaO", "space_group": "Fm-3m", "property": "the electronic and static permittivities, Born charges and optical vibrations at Γ", "method": {"name": "the dielectric response, starting from the crystal as relaxed in r²SCAN+D4", "program": "our DFT code", "run_in": "r²SCAN+D4", "as_run": ["Our DFT code calculated the response to a field by perturbation theory in r²SCAN, and the vibrations at Γ from displacements in r²SCAN+D4, for the relaxed crystal."], "by_quantity": ["birefringence: r²SCAN, of the electrons alone, at long wavelengths; in size", "electronic permittivity: r²SCAN", "refractive index: r²SCAN, of the electrons alone, at long wavelengths"], "in_general": "Perturbation theory gives the electronic permittivity and, except in most magnets, the Born charges. Where it can't take the ground state's functional, another stands in. Harmonic vibrations give the ions' part. Against measurements, r²SCAN's electronic permittivity was typically 5% off (HSE06's 2%), at worst 31% high or 66% low, and the top frequency 3%. Across 120 crystals, r²SCAN's static permittivity was typically 4% off below 20, and 21% above. Our DFT code gives the electrons' response and force constants. A repeat uses VASP. Our own scripts take slopes where runs give only forces or Berry phases, impose symmetry and sum rules, find the modes, and apply Gonze and Lee's formulas."}, "notes": ["Our DFT code calculated the response to a field by perturbation theory in r²SCAN, and the vibrations at Γ from displacements in r²SCAN+D4, for the relaxed crystal."], "structure": {"cell": {"a": 5.531}, "sites": [["Ba", "4a", 0, 0, 0], ["O", "4b", 0.5, 0.5, 0.5]], "relaxed_in": "r²SCAN+D4", "starting_structure": "a measured one from the Crystallography Open Database"}, "values": {"electronic_permittivity": "3.88 (in r²SCAN)", "static_permittivity": 57.1, "refractive_index": "1.971 (in r²SCAN)", "birefringence": "0 (in r²SCAN)", "lowest_optical_vibration_at_Γ_in_cm⁻¹": 106, "highest_vibration_at_Γ_without_the_longitudinal_shift_in_cm⁻¹": 106, "highest_vibration_at_Γ_with_the_longitudinal_shift_in_cm⁻¹": 407}, "notes_on_the_results": {"notes": ["Electronic permittivity ε∞, with the ions held: 3.88. Well below the gap and above the vibrations, the mean gives a refractive index of 1.971.", "Born charges in e, as means over directions: Ba +2.72, O −2.72.", "Static permittivity, with the ions free and the cell held: 57.1. The ions' part comes from the vibration at 106 cm⁻¹, whose kinetic energy is 90% O and 10% Ba.", "Optical vibrations at Γ, without the longitudinal shift, in cm⁻¹: 106* (×3). Those marked * are infrared-active. With the field that a long polar wave brings, the highest frequency in any direction is 407 cm⁻¹."]}, "run_times": {"this_calculation": ["Our DFT code, r²SCAN+D4 finite-difference Γ-point phonons with their ground state (2 atoms, 7×7×7 k-mesh): 5 s on 4 vCPUs (Intel Xeon).", "Our DFT code, r²SCAN DFPT permittivity and Born charges with their ground state (2 atoms, 7×7×7 k-mesh): 4 s on 4 vCPUs (Intel Xeon).", "Together these used 36 vCPU-seconds."]}}